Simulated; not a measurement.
{"subject": "Segregation of Bi to the coincidence interface of Cu(111) with N-terminated WC-type TaN(0001)", "series": ["Guests at the coincidence interface of Cu(111) with N-terminated WC-type TaN(0001), in which the guest changes", "Bi at the interfaces of Cu (fcc), in which the other material or the faces that meet changes"], "method": "Plane-wave PAW r²SCAN, at a cutoff of 510 eV, with no spin–orbit coupling, zero-point energy or entropy. The periodic cell has 147 sites and one guest for every 0.66 nm² of the interface, 8.8 Å from its images. Its size is fixed, and its second interface, whose atoms are held, is 14.0 Å away across the Cu. The learned potential PET-MAD proposed forms at the interface from 19 starts. r²SCAN relaxed 4 of those forms, mostly the likeliest to be lowest. The perfect crystal, in a cell of 108 sites, was searched likewise. The starts had the guest both on sites and in holes, and an atom that it replaces goes to the perfect crystal. A guest beside a vacancy wasn't tried, and a large one may lie lower there. Nor was it tried on the sites of the TaN or inside that, where it may lie lower. Relaxations ran to 0.015 eV/Å, looser than the program's default, on 6 k-points with a Gaussian smearing of 0.25 eV. Each energy is a single point on 35 k-points, at a smearing of 0.15 eV, with a search for lower electronic states, extrapolated to no smearing. In those the program solves a few k-points and interpolates to the rest, which isn't its default, and the search's trials take a coarser mesh. The other cells' meshes are about as dense. The other methods are such single points on r²SCAN's lowest structures, scaled to their own volume of Cu: PBEsol (480 eV, lengths × 0.9964) and RPBE (480 eV, lengths × 1.0269). Neighbours are an element's atoms up to 1.25 times as far as its nearest. A segregation energy is a form's energy less that of the guest's lowest form in the perfect crystal, so a negative one means that the interface binds it. Whether the guest would dissolve or precipitate isn't tested.", "known_errors": "In our tests on 6 cases at interfaces, twice the area moved the lowest segregation energy by 0.04 eV on average (8% of the mean size, and at most 0.11 eV), and the change in the work of separation by 0.07 eV on average (8% of the mean size, and at most 0.18 eV). Harder searches on other potentials found a form over 0.05 eV lower, in the bulk or at the interface, in none of 20 random cases, and on the faces in 4 of 20. None of those tests had a compound wire or SiO2. ", "lab_check": "Too few measurements could be compared to pass or fail our segregation energies at interfaces. Against the only one, a loosely measured enthalpy at Al's interface with Al₂O₃, r²SCAN bound the guest too weakly, by 57% of the measured size.", "clean_interface": {"method": "r²SCAN", "surface_cells_of_wire_and_partner": [4, 3], "angle_between_their_shortest_lattice_vectors_deg": 30.0, "wire_strain_percent": 0, "partner_principal_strains_percent": [-0.6, -0.6], "wire_thickness_A": 14.0, "partner_thickness_A": 9.9, "wire_atoms_in_a_full_layer": 12, "wire_atoms_added_at_the_interface": 0, "wires_outer_layers": [{"atoms": 12, "spacing_from_the_partners_first_layer_A": 1.65}], "pairs_across_the_interface": {"Cu-N": {"shortest_A": 1.88, "within_2.44_A": {"pairs_per_nm2": 31.6, "mean_A": 2.1}}, "Cu-Ta": {"shortest_A": 2.92, "within_3.62_A": {"pairs_per_nm2": 40.6, "mean_A": 3.34}}}, "work_of_parting_one_layer_within_the_wire_J_m2": 3.32, "found_by": "learned potentials' searches over translations and the number of the wire's atoms, with the lowest forms relaxed in r²SCAN. The orientation and termination were chosen, and the interface was kept sharp."}, "in_the_perfect_crystal": [{"form": "in place of Cu", "r²SCAN": {"site_without_the_guest": {"neighbours": "12 Cu at a mean 2.53 Å", "Voronoi_volume_A3": 11.4}, "guest_to_neighbours_A": {"Cu": [2.67, 2.67, 2.67, 2.67, 2.67, 2.67, 2.67, 2.67, 2.67, 2.67, 2.67, 2.67]}, "guest_Voronoi_volume_A3": 13.4, "largest_move_of_the_host_A": 0.14, "guest_Bader_charge_e": 0.14}}], "at_the_interface": [{"form": "in place of Cu, 2.8 Å from the plane (the roomiest site)", "such_places_per_nm2": 4.52, "r²SCAN": {"site_without_the_guest": {"neighbours": "12 Cu at a mean 2.54 Å", "Voronoi_volume_A3": 11.5}, "guest_to_neighbours_A": {"Cu": [2.63, 2.63, 2.64, 2.65, 2.65, 2.65, 2.67, 2.67, 2.67, 2.71, 2.71, 2.71]}, "guest_Voronoi_volume_A3": 13.4, "largest_move_of_the_host_A": 0.16, "guest_Bader_charge_e": 0.15, "segregation_energy_eV": 0.15}}, {"form": "in place of Cu, 2.9 Å from the plane", "such_places_per_nm2": 13.55, "r²SCAN": {"site_without_the_guest": {"neighbours": "12 Cu at a mean 2.53 Å", "Voronoi_volume_A3": 11.4}, "guest_to_neighbours_A": {"Cu": [2.57, 2.62, 2.62, 2.62, 2.65, 2.65, 2.66, 2.67, 2.67, 2.68, 2.7, 2.74]}, "guest_Voronoi_volume_A3": 13.2, "largest_move_of_the_host_A": 0.17, "guest_Bader_charge_e": 0.16, "segregation_energy_eV": 0.22}}, {"form": "in place of Cu, 1.0 Å from the plane (the tightest site)", "such_places_per_nm2": 4.52, "r²SCAN": {"site_without_the_guest": {"neighbours": "1 N at a mean 1.88 Å and 9 Cu at a mean 2.50 Å", "Voronoi_volume_A3": 10.5}, "guest_to_neighbours_A": {"N": [2.14], "Cu": [2.56, 2.56, 2.56, 2.62, 2.62, 2.62, 2.69, 2.69, 2.69]}, "guest_Voronoi_volume_A3": 12.6, "largest_move_of_the_host_A": 0.27, "guest_Bader_charge_e": 0.51, "segregation_energy_eV": 0.67}}, {"form": "in place of Cu, 0.8 Å from the plane", "such_places_per_nm2": 13.55, "r²SCAN": {"site_without_the_guest": {"neighbours": "2 N at a mean 2.13 Å, 9 Cu at a mean 2.54 Å and 3 Ta at a mean 3.39 Å", "Voronoi_volume_A3": 10.9}, "guest_to_neighbours_A": {"N": [2.4, 2.41], "Cu": [2.56, 2.6, 2.62, 2.63, 2.64, 2.67, 2.67, 2.68, 2.68], "Ta": [3.22, 3.84, 3.85]}, "guest_Voronoi_volume_A3": 12.8, "largest_move_of_the_host_A": 0.29, "guest_Bader_charge_e": 0.72, "segregation_energy_eV": 0.79}}], "lowest_form": {"segregation_energy_eV": {"r²SCAN": 0.15, "PBEsol": 0.11, "RPBE": -0.01}, "agreement": "In r²SCAN and PBEsol the guest prefers the bulk. In RPBE the value is within 0.05 eV of zero. They span 0.16 eV, or 107% of the largest."}, "cohesion": {"method": "The cell is parted between its two materials by 13 Å of vacuum, with a dipole correction, and relaxed. The change in the work of separation is the guest's energy on the faces less that in its lowest form at the interface (Rice and Wang's measure), so a positive one strengthens it and a negative one embrittles it. This is ideal brittle parting, with no plasticity, and it matters only as far as the guest gathers there. r²SCAN relaxed 6 of the potential's forms on the faces. The two materials stay joined at the cell's second interface.", "lab_check": "This sort missed its lab check, of the sign of a guest's effect on adhesion. With the guest in the lowest form that counted on either face, r²SCAN (in some cases r²SCAN+rVV10) had the right sign in 12 of 13 cases where it lowers a measured adhesion, and in 6 of 11 where it raises one (3 of 11 before we found values on oxides' faces unsound, and stopped counting them). With the guest kept on the wire's face those were 9 of 13 and 9 of 11. Most of the measurements are loose, and a bare face can be far more reactive than a real one.", "doubts": ["Some of these results are doubtful; see the notes after them."], "with_the_guest_on_the_face_of_the_wire": {"form": "in place of Cu, 1.0 Å beyond the outermost plane of the face of Cu", "r²SCAN": {"site_without_the_guest": {"neighbours": "9 Cu at a mean 2.52 Å"}, "guest_off_that_site_A": 1.01, "guest_to_neighbours_A": {"Cu": [2.75, 2.75, 2.75, 2.75, 2.75, 2.75, 3.34, 3.34, 3.34]}, "largest_move_of_the_host_A": 0.04, "guest_Bader_charge_e": 0.07, "change_in_work_function_eV": -0.32, "segregation_energy_eV": -2.78}, "change_in_work_of_separation_eV_per_guest": {"r²SCAN": -2.93, "PBEsol": -2.72, "RPBE": -2.21}, "at_this_coverage": {"r²SCAN": {"J_m2": -0.71, "percent_of_the_clean_work": -29.7}}, "agreement": "The methods agree on the sign. In r²SCAN, PBEsol and RPBE it lowers the work of this parting, which isn't the easiest. They span 0.72 eV, or 25% of the largest."}, "with_the_guest_on_the_face_of_the_other_material": {"form": "added, 1.6 Å beyond the outermost plane of the face of TaN", "r²SCAN": {"guest_to_neighbours_A": {"N": [2.21, 2.21, 2.21], "Ta": [2.86]}, "largest_move_of_the_host_A": 0.2, "guest_Bader_charge_e": 1.48, "change_in_work_function_eV": -2.19, "segregation_energy_eV": -2.83}, "change_in_work_of_separation_eV_per_guest": {"r²SCAN": -2.97, "PBEsol": -2.85, "RPBE": -2.03}, "at_this_coverage": {"r²SCAN": {"J_m2": -0.72, "percent_of_the_clean_work": -30.1}}, "agreement": "The methods agree on the sign. In r²SCAN, PBEsol and RPBE it lowers the work of separation of the interface. They span 0.94 eV, or 32% of the largest."}, "notes_on_the_results": {"doubts": ["So its faces are metastable, and the value of a guest that disturbs them is unsure by up to about 1.1 eV."]}}, "structure": {"about": "The lowest form at the interface, relaxed in r²SCAN, in Å, from the guest outwards. The interface is normal to z.", "cell": [[7.585, 4.379, 0.0], [-7.585, 4.379, 0.0], [0.0, 0.0, 23.935]], "atoms": "Bi 0.00 0.00 0.00; Cu 1.34 -2.27 -0.07; Cu -2.63 -0.02 -0.07; Cu 1.30 2.29 -0.07; Cu -1.35 -2.29 -0.06; Cu -1.31 2.31 -0.06; Cu 2.65 -0.02 -0.06; Cu 1.35 -0.70 2.19; Cu -0.07 1.52 2.20; Cu -1.29 -0.82 2.19; Cu 0.00 -1.52 -2.24; Cu -1.32 0.77 -2.24; Cu 1.32 0.76 -2.24; Cu 2.52 1.47 1.88; Cu 0.01 -2.92 1.88; Cu -2.53 1.45 1.88; Cu -2.53 -1.46 -2.15; Cu 2.53 -1.46 -2.15; Cu 0.00 2.92 -2.15; N 0.00 0.00 3.67; Cu 2.49 -2.93 2.08; Cu 1.30 3.62 2.08; Cu -3.79 -0.69 2.08; Cu -3.80 -2.18 -0.06; Cu -3.80 2.18 -0.06; Cu -3.81 0.74 -2.14; Cu 3.82 0.74 -2.13; Cu 3.84 -0.78 2.08; Cu -1.27 -0.73 -4.22; Cu 1.27 -0.73 -4.23; Cu 0.00 1.47 -4.23; N 2.54 -1.47 3.66; N 0.00 2.93 3.66; N -2.54 -1.47 3.66; N 2.52 1.46 3.76; N 0.00 -2.91 3.76; N -2.53 1.46 3.76; Cu -5.06 0.00 0.01; Cu 5.06 0.00 0.00; Cu -2.55 1.48 -4.23; Cu 0.00 -2.95 -4.23; Cu 2.56 1.48 -4.23; Ta 1.68 0.00 4.93; Ta -0.84 1.46 4.92; Ta -0.85 -1.46 4.92; Cu 4.98 1.44 2.08; Cu 5.04 -1.44 -2.13; Cu -5.04 -1.44 -2.14; Cu -2.51 -2.92 -4.19; Cu -1.27 3.64 -4.19; Cu -3.78 -0.72 -4.20; Cu 2.52 -2.92 -4.20; Cu 3.79 -0.72 -4.19; Cu 1.27 3.64 -4.20; Ta 1.68 2.92 4.91; Ta 1.69 -2.92 4.91; Ta -3.38 0.00 4.91; N 5.05 0.00 3.65; N -5.06 0.00 3.65; Cu 0.00 0.00 -6.25; N 0.00 0.00 6.40; Ta 4.21 -1.46 4.91; Ta 4.21 1.46 4.91; Cu -6.31 0.71 -2.14; Cu 6.32 0.70 -2.13; Cu 6.34 -0.66 2.08; Cu 2.52 0.00 -6.27; Cu -1.27 -2.19 -6.27; Cu -1.26 2.19 -6.27; Cu 1.26 2.19 -6.27; Cu 1.27 -2.19 -6.27; Cu -2.53 0.00 -6.27; N 2.53 -1.46 6.40; N 0.00 2.92 6.40; N -2.53 -1.46 6.40; N 2.53 1.46 6.40; N 0.00 -2.92 6.40; N -2.53 1.46 6.40; Cu -7.57 0.00 -0.06; Cu -0.01 4.36 -6.26; Cu 3.78 -2.18 -6.26; Cu -3.78 -2.18 -6.26; Ta 1.68 0.00 7.82; Ta -0.85 1.46 7.82; Ta -0.85 -1.46 7.82; Cu 5.05 0.00 -6.23; Cu -5.06 0.00 -6.23; N 5.05 0.00 6.40; N -5.06 0.00 6.40; Ta 6.73 0.00 4.91; Cu 1.24 0.73 -8.29; Cu 0.01 -1.44 -8.29; Cu -1.26 0.71 -8.29; Ta 1.68 2.92 7.81; Ta 1.68 -2.92 7.81; Ta -3.37 0.00 7.81; Cu 0.00 2.92 -8.36; Cu 2.52 -1.46 -8.36; Cu -2.53 -1.46 -8.36; Ta 4.21 1.46 7.81; Ta 4.21 -1.46 7.81; Cu 3.80 0.71 -8.29; Cu -3.82 0.73 -8.29; N 0.00 0.00 9.23; N 2.53 1.46 9.23; N 0.00 -2.92 9.23; N -2.53 1.46 9.23; N 2.53 -1.46 9.23; N 0.00 2.92 9.23; N -2.53 -1.46 9.23; Cu -5.04 -1.44 -8.29; Cu 5.07 -1.44 -8.29; Ta 6.74 0.00 7.81; Cu 6.29 0.73 -8.29; Cu -6.32 0.70 -8.29; Cu 1.29 -0.69 -10.40; Cu -0.06 1.46 -10.40; Cu -1.24 -0.78 -10.40; N 5.05 0.00 9.23; N -5.06 0.00 9.23; Cu 2.52 1.46 -10.20; Cu 0.00 -2.92 -10.20; Cu -2.53 1.46 -10.20; Ta 1.68 -0.01 10.72; Ta -0.84 1.46 10.72; Ta -0.85 -1.46 10.72; Cu 1.29 3.60 -10.40; Cu 2.47 -2.92 -10.40; Cu -3.77 -0.69 -10.40; Cu 3.81 -0.78 -10.40; Ta 1.68 2.92 10.72; Ta 1.69 -2.92 10.72; Ta -3.38 -0.01 10.72; Ta 4.21 -1.46 10.72; Ta 4.22 1.46 10.72; Cu 5.00 1.46 -10.40; N 0.00 0.00 -11.95; Cu 6.35 -0.69 -10.40; N 2.52 1.46 11.86; N 0.00 -2.92 11.86; N -2.53 1.46 11.86; N 2.52 -1.46 -11.96; N 0.00 2.92 -11.96; N -2.53 -1.46 -11.96; Ta 6.74 -0.01 10.72; N 5.05 0.00 -11.95; N -5.06 0.00 -11.95"}, "run_times": ["relaxations with the learned potential PET-MAD, which propose the guest's sites, 3 runs (108 to 147 atoms): 111 to 293 s each on 16 vCPUs (AMD EPYC, Intel Xeon).", "r²SCAN relaxation, 10 runs (108 to 147 atoms): 95 to 1,827 s each on 8 vCPUs (AMD EPYC, Intel Xeon).", "r²SCAN single point, with a search for lower electronic states, in the DFT code, 2 runs (108 to 147 atoms): 36 to 69 s each on one H200.", "r²SCAN single point, with a search for lower electronic states, in the DFT code, 5 runs (108 to 147 atoms): 1,172 to 3,302 s each on 16 vCPUs (AMD EPYC 9755, Intel Xeon).", "PBEsol stresses of the perfect crystal, for its lattice, in the DFT code (1 atoms): 4 s on 16 vCPUs (AMD EPYC).", "PBEsol single point, with a search for lower electronic states, in the DFT code (108 atoms): 527 s on 16 vCPUs (Intel Xeon).", "PBEsol single point, with a search for lower electronic states, in the DFT code, 3 runs (108 to 147 atoms): 22 to 58 s each on one H200.", "RPBE stresses of the perfect crystal, for its lattice, in the DFT code (1 atoms): 5 s on 16 vCPUs (AMD EPYC).", "RPBE single point, with a search for lower electronic states, in the DFT code (108 atoms): 251 s on 16 vCPUs (Intel Xeon).", "RPBE single point, with a search for lower electronic states, in the DFT code, 5 runs (108 to 148 atoms): 30 to 126 s each on one H100.", "PBEsol single point, with a search for lower electronic states, in the DFT code, 4 runs (147 to 148 atoms): 36 to 55 s each on one H100.", "RPBE single point, with a search for lower electronic states, in the DFT code, 2 runs (147 atoms): 35 to 98 s each on one H200.", "r²SCAN relaxation, in which at least one calculation stopped for want of memory: 234 s on 8 vCPUs (AMD EPYC).", "r²SCAN relaxation (147 atoms): 21 s on one H200.", "r²SCAN relaxation, 7 runs (147 to 148 atoms): 16 to 41 s each on one H100.", "r²SCAN single point, with a search for lower electronic states, in the DFT code, 4 runs (147 to 148 atoms): 108 to 198 s each on one H100."]}